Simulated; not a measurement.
{"formula": "Ba3BiFe2O9", "space_group": "P-3m1", "property": "orbital make-up of the electronic states", "method": {"name": "r²SCAN+U (U = 2.5 eV on Fe), with Löwdin's projections of the states", "program": "our DFT code", "known_error": "In our tests on eleven compounds of Cr to Ni, VASP's U, which acts on other orbitals than our DFT code's, gave the d states 1 to 9 points more of the valence edge, in one made the lowest empty state another band's, and moved the d states' centre up by up to 0.4 eV and the anion's p down by up to 0.6 in the five where those were compared, while another choice of orbitals often changes a share by 10 to 60% of itself."}, "notes": ["Our DFT code projects the states on free atoms' orbitals, made orthogonal by Löwdin's method, and our own script averages over energy, so counts and shares are approximate.", "A shell's centre is the mean energy of the middle 80% of its filled states, over all its element's atoms, and its marks are the means around their 10% and 90% points. Its count includes its share of the bonds, so a formally empty shell has one too.", "What a shell has below the lowest energy that is counted, as in the 2s bands of N, O and F, is left out, so its count can be short.", "Energies are from the Fermi level, and states are counted down to −12 eV, or −17 for Ba 5p and Bi 6s. A shell may have gaps between its marks, so its centre is a mean and needn't be a level. Weight in a distant band can pull a mark far out, and the centre too.", "The U lowers the filled states of the shell that it acts on and raises the empty ones, so these figures depend on its size.", "Densities of states are of both spins, and are converged to about 5%, except beside narrow peaks and in dips. Those at the Fermi level are averaged over about 0.1 eV, so beside a steep edge they take in its tail.", "The rest of the states lies in shells that aren't named, such as most elements' outer s, or in no orbital, as between the atoms. Most metals' empty p shells aren't projected on, so their neighbours' counts and shares take in part of that weight.", "The empty d shell of Ba is projected on for the shares, and not for the counts.", "The d shell of Ba is wide enough to take in part of the neighbours' states, so its weight at the Fermi level can be too high.", "These states are calculated without spin–orbit coupling, which would split Ba 5p and Bi 6p.", "The remaining notes are on the crystal's structure and ground state.", "r²SCAN+U can choose the wrong magnetic order, or give one to a crystal that really has none."], "caution": "The crystal's structure or ground state is in some doubt; see the notes after the results.", "values": {"filled_shells": {"Ba 5p": {"electrons_per_atom": 5.9, "centre_eV": -10.69, "lower_mark_eV": -11.0, "upper_mark_eV": -9.3}, "Bi 6s": {"electrons_per_atom": 1.0, "centre_eV": -9.65, "lower_mark_eV": -9.9, "upper_mark_eV": -5.7}, "Bi 6p": {"electrons_per_atom": 1.1, "centre_eV": -4.8, "lower_mark_eV": -7.3, "upper_mark_eV": -2.1}, "Fe 3d": {"electrons_per_atom": 5.6, "centre_eV": -6.13, "lower_mark_eV": -7.2, "upper_mark_eV": -2.4}, "O 2p": {"electrons_per_atom": 5.2, "centre_eV": -2.37, "lower_mark_eV": -5.6, "upper_mark_eV": -1.0}}, "states_at_the_fermi_level_per_eV_per_atom": 0.072, "mean_states_per_eV_per_atom_in_ranges_from_the_fermi_level": {"−1.5 to 0 eV": 0.62, "−0.3 to 0 eV": 0.069, "0 to 0.3 eV": 0.096, "0 to 1.5 eV": 0.08}, "shares_at_the_fermi_level_percent": {"O 2p": 73, "Fe 3d": 19, "Bi 6s": 2, "Bi 6p": 1, "the rest": 4}, "states_at_the_fermi_level_per_eV_per_atom_of_its_element": {"Ba 5d": 0.001, "Bi 6s": 0.024, "Bi 6p": 0.01, "Fe 3d": 0.1, "O 2p": 0.089}}, "structure": {"cell": {"a": 5.756, "c": 7.078}, "sites": [["Ba", "1a", 0, 0, 0], ["Ba", "2d", "1/3", "2/3", 0.3257], ["Bi", "1b", 0, 0, 0.5], ["Fe", "2d", "1/3", "2/3", 0.8442], ["O", "3e", 0.5, 0, 0], ["O", "6i", 0.1717, 0.8283, 0.6737]], "relaxed_in": "r²SCAN+U (U = 2.5 eV on Fe)", "starting_structure": "a calculated one from the Alexandria database"}, "ground_state": {"method": "r²SCAN+U", "program": "our DFT code", "energy_above_hull_meV_per_atom": 28, "magnetic_order": "antiferromagnetic"}, "notes_on_the_results": {"notes": ["Within 1.5 eV of the Fermi level the density of states, per eV and atom and averaged over about 0.1 eV, is highest (1.16) at −1.25 eV. It stays above half of that from −2.78 to −0.78 eV, which reaches beyond those 1.5 eV. Unaveraged, it is under 0.002, as in a gap or a very light band, from about +0.46 to +1.16 eV.", "The remaining notes are on the crystal's structure and ground state.", "The Fe ions lie on a symmetry axis and, by a rough count from the net moment, may have their d level partly filled, and no run started from a Jahn–Teller distortion that alternates from ion to ion. So r²SCAN+U could have missed a gap that needs such a distortion, or an order of the orbitals or charges.", "The electrons with a U may settle in several states, and this is the lowest that a search found in this cell.", "The ground state's Fermi level lies about 0.5 eV below a gap of about 0.6 eV, with 2 holes between them for every 30 atoms.", "The crystal comes out as a metal with its U, which suits insulators: a U favours moments, and an order of charges or orbitals that would open a gap can be missed."]}, "run_times": {"this_property": ["Our DFT code, r²SCAN+U single point with density of states, 2 runs (30 atoms, 147 k-points, 845-point k-mesh for the density of states, spin-polarised): 58 to 86 s each on 16 vCPUs (AMD EPYC).", "Of these, the runs added for the analysis of the shells (methods run: r²SCAN+U) used 15 vCPU-minutes.", "Of these, the runs added for the analysis of the Fermi level (methods run: r²SCAN+U) used 23 vCPU-minutes.", "A calculation may also rest on runs that weren't added for it."]}}